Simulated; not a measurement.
{"formula": "K2PtC2", "space_group": "P-3m1", "property": "phonon spectrum", "method": {"name": "harmonic phonons by finite displacements in r²SCAN", "program": "The DFT code for the forces and phonopy 4.13 for the interpolation, with our own scripts for the force constants and sums", "known_error": "In our tests of r²SCAN on insulators without moments, the highest optical frequency at Γ, without any longitudinal shift, was typically 1.3% from the measured one (91 crystals) and the entropy at 298 K 1.2% (62), with nine in ten within about 6 and 4%, but one soft polar mode was 30% too low."}, "notes": ["The force constants are from frozen waves at 4 distinct wavevectors, on a superlattice that is at least 10 Å across. One further wave was calculated apart, and the interpolation doesn't use it.", "The LO–TO splitting is from Born charges and ε∞ found by perturbation theory with r²SCAN.", "The sums over the modes are given whether or not the crystal survives to each temperature, and leave out anharmonicity and thermal expansion.", "An instability between the calculated wavevectors could be missed, as could a weak one to a uniform strain.", "The Debye temperature is that of a Debye spectrum with the same mean frequency, and can lie far from the usual one, which rests on the sound waves.", "A negative frequency is an imaginary one.", "Wavevectors q are in the reciprocal axes of the conventional cell.", "The values leave out spin–orbit coupling.", "The remaining notes are on the crystal's structure and ground state.", "In an intermetallic compound, boride, carbide or silicide of a transition metal, the gap in r²SCAN can be too wide as well as too narrow.", "With spin–orbit coupling a gap in r²SCAN is usually too narrow, so it needn't be nearer the real one than the gap without."], "caution": "Some of these results are doubtful; see the notes after them.", "values": {"has_imaginary_modes": false, "highest_frequency_cm-1": 1852, "optical_frequencies_at_gamma_cm-1": [57, 102, 125, 125, 131, 131, 348, 348, 409, 409, 552, 1852], "frequencies_at_zone_boundary_cm-1": {"M": [26, 42, 67, 69, 94, 105, 125, 143, 160, 348, 353, 409, 409, 551, 1851], "L": [39, 69, 71, 73, 102, 128, 140, 140, 187, 210, 210, 525, 525, 680, 1826], "A": [40, 40, 87, 87, 92, 100, 135, 135, 187, 210, 210, 525, 525, 681, 1833]}, "dispersion_cm-1": {"(ζ, 0, 0)": {"ζ = 0": [0, 0, 0, 57, 102, 125, 131, 131, 159, 347, 357, 409, 409, 552, 1852], "ζ = 1/8*": [11, 17, 31, 57, 100, 119, 130, 136, 159, 347, 356, 409, 409, 551, 1852], "ζ = 1/4*": [20, 30, 54, 62, 95, 112, 127, 140, 160, 348, 355, 409, 409, 551, 1851], "ζ = 3/8*": [24, 39, 61, 71, 92, 106, 125, 142, 160, 348, 353, 409, 409, 551, 1851], "ζ = 1/2": [26, 42, 67, 69, 94, 105, 125, 143, 160, 348, 353, 409, 409, 551, 1851]}, "(ζ, ζ, 0)": {"ζ = 0": [0, 0, 0, 57, 102, 125, 131, 131, 159, 347, 357, 409, 409, 552, 1852], "ζ = 1/6*": [20, 36, 60, 62, 93, 111, 126, 141, 160, 348, 354, 409, 409, 551, 1851], "ζ = 1/4*": [24, 47, 64, 72, 90, 108, 127, 140, 159, 348, 352, 409, 409, 551, 1851], "ζ = 1/3*": [24, 57, 57, 84, 84, 107, 133, 133, 158, 350, 350, 409, 409, 551, 1851], "ζ = 1/2": [26, 42, 67, 69, 94, 105, 125, 143, 160, 348, 353, 409, 409, 551, 1851]}, "(0, 0, ζ)": {"ζ = 0": [0, 0, 0, 71, 102, 125, 125, 131, 131, 347, 347, 409, 409, 557, 1852], "ζ = 1/8*": [-13, -13, 57, 94, 104, 122, 122, 132, 132, 311, 311, 442, 442, 575, 1849], "ζ = 1/4": [21, 21, 75, 102, 111, 111, 134, 134, 147, 254, 254, 491, 491, 621, 1842], "ζ = 3/8*": [22, 22, 86, 99, 99, 102, 135, 135, 178, 224, 224, 515, 515, 663, 1836], "ζ = 1/2": [40, 40, 87, 87, 92, 100, 135, 135, 187, 210, 210, 525, 525, 681, 1833]}}, "density_of_states": {"bin_width_cm-1": 100, "percent_of_modes": [29, 31, 9, 4, 7, 9, 4, 0, 0, 0, 0, 0, 0, 0, 0, 0, 0, 0, 7]}, "mean_frequency_cm-1": 322, "mean_frequency_by_element_cm-1": {"K": 110, "Pt": 100, "C": 646}, "debye_temperature_of_the_mean_frequency_K": 619, "widest_gap_cm-1": 1144, "branch_groups": [{"branches": 9, "range_cm-1": [0, 187], "kinetic_energy_percent": {"K": 65, "Pt": 32}}, {"branches": 2, "range_cm-1": [209, 357], "kinetic_energy_percent": {"C": 91}}, {"branches": 2, "range_cm-1": [409, 525], "kinetic_energy_percent": {"C": 98}}, {"branches": 1, "range_cm-1": [551, 681], "kinetic_energy_percent": {"C": 95}}, {"branches": 1, "range_cm-1": [1825, 1852], "kinetic_energy_percent": {"C": 100}}], "zero_point_energy_meV_per_atom": 60.0, "vibrational_free_energy_meV_per_atom": {"50 K": 59, "100 K": 54, "200 K": 34, "298 K": 4, "600 K": -124, "1000 K": -349}, "vibrational_entropy_J_per_K_mol_atoms": {"50 K": 5.8, "100 K": 13.5, "200 K": 24.7, "298 K": 32.5, "600 K": 47.8, "1000 K": 59.8}, "isochoric_heat_capacity_J_per_K_mol_atoms": {"50 K": 8.3, "100 K": 13.8, "200 K": 18.5, "298 K": 20.6, "600 K": 22.9, "1000 K": 23.9}, "isochoric_specific_heat_at_298_K_J_per_g_K": 0.346, "mean_on_site_force_constant_N_per_m": {"K": 32, "Pt": 224, "C": 512}, "rms_displacement_along_one_axis_at_298_K_Å": null, "rms_displacement_along_one_axis_at_0_K_Å": null, "rms_displacement_by_axis_at_298_K_Å": null}, "structure": {"cell": {"a": 5.131, "c": 5.202}, "sites": [["K", "2d", "1/3", "2/3", 0.2784], ["Pt", "1a", 0, 0, 0], ["C", "2c", 0, 0, 0.3783]], "relaxed_in": "r²SCAN", "starting_structure": "a calculated one from the Materials Project"}, "measured": ["The measured highest Raman-active phonon that isn't an LO mode is 1840 cm⁻¹, by Raman spectroscopy (quoted by Krüger, thesis, 2023).", "A measured frequency includes anharmonicity, which a harmonic one leaves out, and a mode that the measurement doesn't see can lie higher."], "ground_state": {"method": "r²SCAN", "program": "dft", "energy_above_hull_meV_per_atom": 0, "magnetic_order": "none"}, "notes_on_the_results": {"notes": ["No mode is imaginary at the wavevectors that were calculated. Between them the interpolation dips to 19i cm⁻¹ in a few modes, which is probably its own error. Calculated directly at q = (0, 0, 1/4), where it gave 17i, the lowest mode is 21 cm⁻¹. At its other dips, calculated directly, the lowest mode is 27 cm⁻¹ at q = (0, 1/4, 1/4).", "The optical frequencies at Γ are without the shift of the longitudinal modes, which takes none above the highest.", "The zone's boundary is listed only where a wave doubles the cell. The softest mode there has 88% of its kinetic energy on Pt and 11% on C, and moves the atoms mostly along c.", "The displacements are unsettled and may be far off, and the sums at 50 to 200 K are less sure than the rest, since they rest on the longest waves, which the interpolation makes too soft.", "The dispersion's lines are in the reciprocal axes of the conventional cell, and run from Γ up to the wave that doubles the primitive cell. A point with * is interpolated, which is least sure for the lowest branches, and can make a real mode imaginary. At ζ = 0 the longitudinal modes have their shift for that direction. Here the interpolation may well make the lowest modes too soft."]}, "run_times": {"this_property": ["r²SCAN single point, 24 runs: from 8 s (5 atoms, 6×6×6 k-mesh) to 32 s (10 atoms, 108 k-points) on 4 vCPUs (AMD EPYC), summing to 9.2 min.", "r²SCAN single point, 8 runs (20 atoms): from 14 s (48 k-points) to 24 s (72 k-points) on 16 vCPUs (AMD EPYC), summing to 2.4 min.", "r²SCAN DFPT permittivity and Born charges with their ground state (5 atoms, 180 k-points, 360-point k-mesh for the density and further k-points of its own for the field's response): 34 s on 4 vCPUs (AMD EPYC).", "phonopy, phonon spectrum and thermal properties from given force constants (5 atoms): 3 s on 4 vCPUs (Intel Xeon).", "phonopy, phonon density of states from given force constants (5 atoms): 2 s on 4 vCPUs (Intel Xeon).", "phonopy, phonon dispersion from given force constants (5 atoms): 1 s on 4 vCPUs (Intel Xeon).", "Together these used 78 vCPU-minutes."]}}